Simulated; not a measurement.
{"title": "Dissociative adsorption, on bare α-Al₂O₃(0001): AlMe₂(OiPr) monomer dissociates at its bond to Me", "sort": "dissociative adsorption", "process": "Steps of this sort occur in chemical vapour and atomic layer deposition. These molecules and this surface are one of many combinations that were calculated for comparison, and need not be a working process.", "equation": "AlMe₂(OiPr) → AlMe(OiPr)* + Me*", "notation": "A star marks what is bound to the surface. Me is methyl and OiPr is isopropoxo. AlMe₂(OiPr) arrives as a monomer. Such compounds can form dimers or chains, and the energies leave out what it takes to part those.", "surface": "bare α-Al₂O₃(0001)", "molecules": ["AlMe₂(OiPr), isopropoxodimethylaluminium (DMAI)"], "series": [{"series": "on several surfaces: AlMe₂(OiPr) monomer dissociates at its bond to Me", "what_changes": "the surface", "here": "bare α-Al₂O₃(0001)"}, {"series": "on bare α-Al₂O₃(0001): a precursor of Al dissociates at its bond to Me", "what_changes": "the rest of the precursor", "here": "AlMe₂(OiPr) monomer"}], "method": {"slab": "The slab was cut from the bulk crystal, with 4 Al–O₃–Al layers, of which the lowest is held. Its back is bare and relaxed. The cell has r²SCAN+rVV10's own lattice constants. For this record DFT relaxed all but the 35 held atoms of the slab's 140 (Al₅₆O₈₄), in a periodic cell of 12.58 by 12.58 Å at 120° (1.37 nm²) that is 25 Å high. Any DFT that went into making the slab beforehand, as for its lattice constants, was done in our DFT code, another plane-wave PAW code.", "dft": "Plane-wave PAW DFT in VASP 6.6.1, with a cutoff of 500 eV, the Γ point alone, Gaussian smearing of 0.01 eV and a dipole correction. Each gas is one molecule in a box, at the same cutoff. The PAW datasets are VASP's Al, C_GW_new, H_GW and O_GW_new, whose projectors are applied in real space on slabs. Structures were converged on r²SCAN+rVV10's own forces, to 0.03 eV/Å unless a doubt says otherwise, by our optimiser, in which a learned potential only chooses the next point. Each energy is then a single point from a fresh start, with its total moment held at a whole number. Where a closed shell on a slab had orbitals that polarise easily, or a narrow gap, a start with opposed moments was tried too, and a triplet if that won, if the gap was narrow or, in r²SCAN+rVV10, if one atom had filled and empty levels close together. A molecule with a small gap was tried at other total moments. Other methods began from r²SCAN+rVV10's moments, and on a slab kept an open shell's total. The lowest state is given, and that search can miss a lower one. The values in HSE06-D3(BJ), rev-vdW-DF2 and RPBE are such single points on r²SCAN+rVV10's structures, and not those methods' own minima or saddles. RPBE has no dispersion term, so can put a state that dispersion binds, as it does a large adsorbed molecule, far too high. Short launches in RPBE start each run, seed its spins, and print the charges of r²SCAN+rVV10's orbitals, which they then hold still. Their energies and forces, of which VASP can warn, aren't used.", "search": "Paths were searched with the potential PET-MAD (PET-MAD-S 1.6, learned from r²SCAN without spin), with D3(BJ) added. From 6 choices of reacting atoms it relaxed 275 poses with the bonds half made, tried to climb from 34 of them to saddles, and drove the bonds from 20 other starts, and found 16 paths, repeats included. The choices were of these sorts: with the molecule's Al brought to an O atom bonded to three Al, and its C to an Al atom bonded to three O, across the bond between those; with the molecule's Al brought to an O atom bonded to three Al, and its C to an Al atom bonded to three O. A second learned potential made 176 further searches for saddles and relaxed 200 poses of the adsorbed gas. One of the lowest paths was then tried in DFT. A lower path, or another reaction altogether, may exist. Any barrier between the gas and the path's start wasn't searched for in DFT."}, "known_errors": ["This sort of step missed our check against measurements. Against 2 measured activation energies of water's and methanol's sticking on Si(001), with zero-point terms added, r²SCAN+rVV10 was off by 0.45 eV on average (123% of their mean size), and too low in each. On the same structures the error was 0.27 eV (74%) in HSE06-D3(BJ), 0.33 eV (92%) in rev-vdW-DF2, 0.15 eV (40%) in RPBE. An apparent activation energy of sticking is only a rough measure of the saddle's energy from the gas. No precursor was checked. These checks, and any counts of repeated searches, are from calculations in our DFT code, another code. On our DFT code's structures for 81 cases, VASP's barriers and energies differed from that code's by a mean 0.016 eV in r²SCAN+rVV10 (1.4% of their mean size), by 0.009 eV or less in HSE06-D3(BJ) and RPBE (under 1%), and by 0.031 eV in rev-vdW-DF2 (3%). In the 38 quickest of 64 cases that were repeated whole, r²SCAN+rVV10's values differed by a median 0.013 eV (1%). But three of those searches ended with another path or site, and had values up to fourfold, or 1.5 eV, apart.", "In 97 random steps of this kind, searched with one potential, a second search with twice the tries found a path more than 0.1 eV lower, or one with no barrier, in 16, where barriers averaged 0.9 eV. Three slower ones hadn't ended, and neither search can find a mechanism that wasn't among its routes.", "In our DFT code, a finer k-mesh moved barriers and reaction energies by under 0.01 eV on average (under 1%), and by 0.17 eV at most.", "Energies are electronic ones, extrapolated to no smearing, with no zero-point, thermal or entropy terms and no spin–orbit coupling. They hold for this slab and coverage, and the slab's size wasn't varied for this case."], "reacting_bonds": {"site_and_mechanism": "with the molecule's Al brought to an O atom bonded to three Al, and its C to an Al atom bonded to three O, across the bond between those", "bonds_to_form": ["Al141–O125", "C146–Al138"], "bonds_to_break": ["Al141–C146"], "bonds_free_to_break_or_stay": ["O125–Al138"]}, "outcome": "No barrier was found along this path. DFT followed it downhill to the reacted state. It starts 0.45 eV below the reactants apart, with the gas's nearest atom 3.1 Å from one of the surface's. The gas can also stay whole, as the adsorbed complex, and the barrier from that is unknown.", "values": [{"quantity": "barrier from the path's start to its end", "definition": "No saddle was found, in r²SCAN+rVV10. The other methods didn't test that.", "eV": {"r²SCAN+rVV10": 0.0}}, {"quantity": "adsorption energy", "definition": "The energy of the adsorbed complex less that of the reactants apart. It's negative where the gas binds, before it reacts. Only places near the reacting sites were searched.", "eV": {"r²SCAN+rVV10": -5.17, "HSE06-D3(BJ)": -5.17, "rev-vdW-DF2": -4.72, "RPBE": -2.96}, "agreement": "The slab's 3 methods with dispersion agree on the sign, and span 0.45 eV, or 9% of r²SCAN+rVV10's value. RPBE, without dispersion, has the same sign as r²SCAN+rVV10."}, {"quantity": "reaction energy", "definition": "The energy of the path's end less that of the reactants apart. It's negative where the step releases energy. The product is the minimum in which this path ends, and may not be the lowest.", "eV": {"r²SCAN+rVV10": -5.17, "HSE06-D3(BJ)": -5.19, "rev-vdW-DF2": -4.74, "RPBE": -3.1}, "agreement": "The slab's 3 methods with dispersion agree on the sign, and span 0.45 eV, or 9% of r²SCAN+rVV10's value. RPBE, without dispersion, has the same sign as r²SCAN+rVV10."}, {"quantity": "reaction energy to the lowest product found", "definition": "The same equation's energy, to the lowest product of a separate search over sites and conformers, which a learned potential proposed and DFT relaxed. No path to that product was calculated. This case's series take this value. Its route or site, before it relaxed: with the molecule's Al brought to an O atom bonded to three Al, and its C to an Al atom bonded to three O. In it O125 is bonded to Al138, Al111, Al141 and Al104; Al134 is bonded to O113, O121, O132 and C146; Al141 is bonded to O125, O132, O153, O118 and C142; C146 is bonded to H147, H149, H148 and Al134. It's the lower of the two in r²SCAN+rVV10, but in RPBE the product of the plain reaction energy lies lower.", "eV": {"r²SCAN+rVV10": -5.22, "HSE06-D3(BJ)": -5.23, "rev-vdW-DF2": -4.78, "RPBE": -3.06}, "agreement": "The slab's 3 methods with dispersion agree on the sign, and span 0.45 eV, or 9% of r²SCAN+rVV10's value. RPBE, without dispersion, has the same sign as r²SCAN+rVV10."}], "notes": ["HSE06-D3(BJ)'s exact exchange is on VASP's coarser grid (PRECFOCK = Fast). "], "states": {"about": "All of these are r²SCAN+rVV10's, unless a key names another method. An atom's number is its place in the cell, and a bonded neighbour is any atom within about 1.3 times the sum of the covalent radii, which at a saddle can be a mere contact. Energies count from the surface before the step, with any arriving gas far away. A slab's gap and edges are those of the whole thin slab at its k-points, surface states and underside included, so they aren't the material's own. Where a molecule has no bound empty level, its LUMO is a state of its box. The dipole is the whole cell's, and is positive where its positive end is on top. Bader's charges are from VASP's smooth valence density, in basins that critic2 found, and in tests lay up to 0.23 e from those of our DFT code (about 6% of Si's, and 10% of H's). ", "in_order": [{"state": "the surface before the step", "is": "a minimum", "lengths_Å": {"O125–Al138": 1.69}, "bonded_neighbours_Å": {"O125": "Al138 1.69, Al111 1.80, Al104 1.89", "Al138": "O117 1.69, O129 1.69, O125 1.69, Al75 3.17"}, "bader_charges_e": {"O125": -1.64, "Al138": 2.45}, "gap_eV": {"r²SCAN+rVV10": 5.36, "HSE06-D3(BJ)": 6.16}, "band_edges_from_the_vacuum_eV": {"r²SCAN+rVV10": {"highest_filled": -6.7, "lowest_empty": -1.34}, "HSE06-D3(BJ)": {"highest_filled": -7.44, "lowest_empty": -1.28}}, "dipole_e_Å": -0.02}, {"state": "the arriving gas", "is": "a molecule of AlC₅H₁₃O", "lengths_Å": {"Al141–C146": 1.95}, "bonded_neighbours_Å": {"Al141": "O153 1.70, C142 1.94, C146 1.95", "C146": "H147 1.09, H148 1.10, H149 1.10, Al141 1.95"}, "bader_charges_e": {"Al141": 2.29, "C146": -0.67}, "homo_lumo_gap_eV": {"r²SCAN+rVV10": 5.95, "HSE06-D3(BJ)": 6.39}}, {"state": "the adsorbed complex", "is": "a minimum off the path, the lowest that was found with the gas whole, which may lie at another site", "energy_eV": -5.17, "lengths_Å": {"Al141–C146": 2.22, "O153–Al138": 1.85, "Al141–O118": 1.9}, "bonded_neighbours_Å": {"O118": "Al139 1.78, Al107 1.84, Al141 1.90, Al104 2.01", "Al138": "O117 1.72, O129 1.72, O125 1.79, O153 1.85", "Al141": "O118 1.90, O153 1.91, O132 1.91, O125 1.93, C146 2.22, C142 2.24", "C146": "H147 1.09, H149 1.10, H148 1.12, Al134 2.14, Al141 2.22", "O153": "C151 1.44, Al138 1.85, Al141 1.91"}, "bader_charges_e": {"O118": -1.69, "Al138": 2.48, "Al141": 2.47, "C146": -0.76, "O153": -1.42, "sum over the atoms from the gas": 0.08}, "gap_eV": {"r²SCAN+rVV10": 5.33, "HSE06-D3(BJ)": 6.09}, "dipole_e_Å": 0.45, "other_bonds_since_the_reactants": "O118–Al141, O132–Al141, Al134–C146, Al138–O153 and Al139–C142 formed"}, {"state": "the path's start", "is": "no minimum, but the point from which DFT's free relaxation began, as the potential's search placed it", "energy_eV": -0.45, "lengths_Å": {"Al141–O125": 3.82, "C146–Al138": 3.58, "Al141–C146": 1.96, "O125–Al138": 1.69}}, {"state": "the path's end", "is": "a minimum", "energy_eV": -5.17, "lengths_Å": {"Al141–O125": 1.88, "C146–Al138": 1.98, "Al141–C146": 2.99, "O125–Al138": 1.85}, "bonded_neighbours_Å": {"O125": "Al138 1.85, Al111 1.88, Al141 1.88, Al104 2.10", "Al138": "O129 1.73, O117 1.74, O125 1.85, C146 1.98", "Al141": "O118 1.83, O125 1.88, O153 1.89, O132 1.90, C142 2.10", "C146": "H147 1.10, H148 1.10, H149 1.10, Al138 1.98"}, "bader_charges_e": {"O125": -1.69, "Al138": 2.44, "Al141": 2.46, "C146": -0.61, "sum over the atoms from the gas": 0.09}, "gap_eV": {"r²SCAN+rVV10": 5.17, "HSE06-D3(BJ)": 5.88}, "dipole_e_Å": 0.34, "other_bonds_since_the_reactants": "O118–Al141, O132–Al141, Al134–C142, Al134–H145 and Al139–O153 formed"}]}, "structures": {"about": "Positions in Å of the reacting groups and the atoms that hold them, with the vacuum along +z. The slab is periodic in its plane, so two bonded atoms may be printed a cell apart. The minima and saddles are r²SCAN+rVV10's.", "the path's start": "Al104 10.78 2.07 11.48; Al111 8.08 1.55 11.76; O117 11.45 -1.11 12.63; O118 10.55 3.56 12.62; O125 9.60 1.14 12.65; O129 8.58 -1.59 12.62; O132 12.17 1.52 12.63; Al134 13.47 2.59 12.78; Al138 9.88 -0.53 12.79; Al139 8.98 4.15 12.79; Al141 9.55 1.45 16.46; C142 11.33 2.24 16.39; H143 11.75 2.31 17.40; H144 11.32 3.25 15.98; H145 12.01 1.63 15.79; C146 9.23 -0.47 16.31; H147 10.14 -1.05 16.12; H148 8.48 -0.74 15.55; H149 8.83 -0.84 17.26; C150 6.52 3.87 17.69; C151 6.92 2.50 17.14; C152 6.59 1.40 18.14; O153 8.29 2.53 16.83; H154 5.45 3.91 17.90; H155 6.77 4.65 16.98; H156 7.06 4.06 18.63; H157 6.35 2.33 16.22; H158 6.83 0.41 17.73; H159 7.16 1.54 19.06; H160 5.53 1.41 18.39", "the path's end": "Al104 10.79 2.08 11.16; Al111 8.12 1.56 11.76; O117 11.40 -1.08 12.55; O118 10.55 3.52 12.53; O125 9.70 1.18 12.71; O129 8.62 -1.54 12.61; O132 12.11 1.57 12.57; Al134 13.44 2.62 13.08; Al138 9.90 -0.57 13.27; Al139 8.97 4.12 13.14; Al141 10.81 2.23 13.80; C142 12.42 2.64 15.08; H143 12.18 1.93 15.88; H144 12.31 3.65 15.48; H145 13.53 2.47 15.07; C146 10.05 -0.29 15.23; H147 10.73 -1.03 15.67; H148 9.07 -0.42 15.70; H149 10.40 0.68 15.63; C150 7.45 3.99 15.72; C151 8.58 2.98 15.77; C152 9.32 3.02 17.08; O153 9.50 3.28 14.69; H154 6.73 3.80 16.53; H155 6.90 3.94 14.77; H156 7.84 5.01 15.85; H157 8.18 1.98 15.58; H158 10.12 2.28 17.12; H159 9.76 4.01 17.24; H160 8.64 2.81 17.91"}, "run_times": ["search for the step's paths with the learned potential PET-MAD and D3(BJ) (160 atoms): 5,909 s on 16 vCPUs (Intel Xeon).", "first guesses at the step's saddles with the learned potential PET-MAD and D3(BJ) (160 atoms): 612 s on 16 vCPUs (AMD EPYC).", "searches for saddles and their ends with a learned potential, and not DFT, 3 runs (160 atoms): 97 to 212 s each on one shared H100.", "turning groups about their bonds, with no energies: 4 s on 4 vCPUs (AMD EPYC).", "relaxations with a learned potential, and not DFT, 2 runs (160 atoms): 47 to 60 s each on one shared H100.", "checks of the proposed structures with the learned potential PET-MAD and D3(BJ), 2 runs (160 atoms): 28 to 642 s each on 8 vCPUs (AMD EPYC, Intel Xeon).", "r²SCAN+rVV10 relaxation in VASP, with the learned potential PET-MAD choosing the steps, 8 runs (140 to 160 atoms): 425 to 1,195 s each on 32 vCPUs (AMD EPYC, Intel Xeon).", "r²SCAN+rVV10 single point in VASP, after a rough start in RPBE, 10 runs (140 to 160 atoms): 270 to 416 s each on 32 vCPUs (AMD EPYC, Intel Xeon).", "r²SCAN+rVV10 relaxation of a molecule in VASP, with the learned potential PET-MAD choosing the steps (20 atoms): 2,907 s on 8 vCPUs (AMD EPYC).", "r²SCAN+rVV10 single point of a molecule in VASP, after a rough start in RPBE (20 atoms): 180 s on 8 vCPUs (AMD EPYC).", "r²SCAN+rVV10 search for saddles and their ends in VASP, with the learned potential PET-MAD choosing the steps (160 atoms): 1,715 s on 32 vCPUs (Intel Xeon).", "search for the lowest product with the learned potential PET-MAD and D3(BJ) (160 atoms): 1,090 s on 16 vCPUs (AMD EPYC).", "rev-vdW-DF2 single point in VASP, after a rough start in RPBE, 4 runs (140 to 160 atoms): 294 to 383 s each on 16 vCPUs (AMD EPYC).", "RPBE single point in VASP, after a rough start in RPBE, 4 runs (140 to 160 atoms): 214 to 284 s each on 16 vCPUs (Intel Xeon).", "HSE06-D3(BJ) single point in VASP, after a rough start in RPBE, 4 runs (140 to 160 atoms): 780 to 1,158 s each on 32 vCPUs (AMD EPYC, Intel Xeon).", "rev-vdW-DF2 single point of a molecule in VASP, after a rough start in RPBE (20 atoms): 233 s on 8 vCPUs (Intel Xeon).", "RPBE single point of a molecule in VASP, after a rough start in RPBE (20 atoms): 55 s on 8 vCPUs (Intel Xeon).", "HSE06-D3(BJ) single point of a molecule in VASP, after a rough start in RPBE (20 atoms): 199 s on 8 vCPUs (Intel Xeon).", "r²SCAN+rVV10 force constants by finite differences in VASP, 3 runs (140 to 160 atoms): 3,448 to 12,812 s each on 32 vCPUs (AMD EPYC, Intel Xeon).", "r²SCAN+rVV10 force constants by finite differences in VASP (20 atoms): 3,927 s on 8 vCPUs (AMD EPYC)."]}